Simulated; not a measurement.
{"step": "CHOH* → CH* + OH*", "face": "NiSi(010)", "about": "Part of a network of reactions for the thermal atomic layer deposition of NiSi on itself. The slab was cut from the crystal at rev-vdW-DF2's lattice (a = 5.156, b = 3.364, c = 5.600 Å), and is 6.7 Å thick, with its lowest 40% of atoms held and Ni and Si outermost. In rev-vdW-DF2 its surface energy is 16% above that of the lowest face that was tried, (111), at chemical potentials midway between those of the film's equilibria with its two neighbouring solids. In rev-vdW-DF2's tests of this slab with Cl, CO and an adatom, a finer k-mesh than the energies' moved an energy of adsorption by up to 0.01 eV (0.9%), a wider cell (where the site was the same) by 0.05 eV (3.9%), and more held layers by 0.03 eV (2.3%), where the percentages are of those energies' mean size. Large adsorbates in the wide cell also shift the top atoms sideways, by up to 0.5 Å, which those tests don't cover. ", "method": "Plane-wave PAW DFT in our DFT code. rev-vdW-DF2 made the structures and vibrations, from starts that learned potentials proposed, and r²SCAN+rVV10, optB88-vdW and RPBE are single points on those structures. optB88-vdW is close kin to rev-vdW-DF2, so their agreement shows little, and RPBE has no dispersion, so it binds large fragments too weakly. A star marks what is adsorbed. Each fragment is alone in its cell on a clean face, where a film that grows is crowded and rough. Energies are electronic, with no zero-point energy unless they say so. The slab is Ni40Si40, with its lowest 32 atoms held, in a cell of 1.16 nm² by 22.5 Å, with a dipole correction. Its k-mesh is 2×2 shifted for structures and 3×3 shifted for energies, which are extrapolated from a Gaussian smearing of 0.2 eV. Each energy had a search for lower electronic states. rev-vdW-DF2's also tested for a magnet, and the other methods have spin only where it found one. Wavenumbers are with the slab held still, so by the reduced mass the stretch of a bond to one of its atoms is too low, by up to about half where that atom is much the lighter. Reactants and products are each at their lowest found, and apart, from runs that aren't among those timed here. Atoms count as bonded within 1.22 times the sum of their covalent radii plus 0.1 Å, and hollows of different stacking aren't told apart.", "search": "The learned potential PET-MAD began 18 scans and 40 guesses with the bonds half made, and refined the lowest, which it also tried at 24 other places. Another learned potential climbed from 32 copies of the lowest tops. DFT tried 3 of the lowest paths, and a lower one may exist. Moves between sites and conformers are taken to be faster than the step. One calculator jumped between all these structures, which is the likely cause of any warning on its trajectory's energy.", "known_errors": ["Against 15 barriers of small molecules on Ru, Rh, Ir and NiAl, derived from measurements (three are those of functionals that match molecular beams, one of them RPBE), the mean absolute error was 0.41 eV (46% of the mean size) in rev-vdW-DF2, 0.50 (55%) in r²SCAN+rVV10, 0.35 (39%) in optB88-vdW and 0.16 (18%) in RPBE. On average rev-vdW-DF2 put the 7 from the gas 0.56 eV (77%) too low, the 5 splittings on the surface 0.29 eV (31%) too low and the 3 recombinations 0.28 eV (22%) too high. In rev-vdW-DF2, 29 differences between them of over 0.2 eV (0.87 on average) were 58% off, and 86% had the right sign. So rev-vdW-DF2 missed our pass mark (0.2 eV and 25%, with differences under 50% off and 85% right in sign). RPBE met it. Trends between faces are barely tested. No measured case had a halogen, a precursor or a large ligand, or was on Mo or a silicide.", "A random 162 steps were searched again on PET-MAD alone, about three times as hard and from another seed. In rev-vdW-DF2 its top was over 0.1 eV lower (about 14% of a typical barrier) in 24, and that much higher in 11. Only 10 of the lower ones were converged saddles that lead to the products, and those were at most 0.5 eV lower.", "As a test of the program alone, VASP made r²SCAN+rVV10 single points on the same structures for 1099 steps of smaller fragments without spin. Its barriers differed from our DFT code's by a mean 0.004 eV (0.6% of their mean size), and by at most 0.03."], "outcome": "The top is a saddle that was converged on DFT's forces, with a negative curvature along its mode. DFT relaxations from its two sides gave the structures before and after it. Those could stop at 0.05 eV/Å, so either may be a shelf and no true minimum.", "top_above_the_reactants_eV": {"rev-vdW-DF2": 0.3, "r²SCAN+rVV10": 0.31, "optB88-vdW": 0.3, "RPBE": 0.37, "range": "0.07 eV, 22% of their mean size (0.01 eV without RPBE)"}, "reaction_energy_eV": {"rev-vdW-DF2": -1.35, "r²SCAN+rVV10": -1.51, "optB88-vdW": -1.38, "RPBE": -1.36, "range": "0.16 eV, 11% of their mean size (0.16 eV without RPBE)", "signs": "agree"}, "rates": {"about": "By transition-state theory, at kT/h over the highest in free energy of the top and the two sides, with no tunnelling, diffusion or count of equivalent paths. Where two fragments meet, a constant is per site, and is to be multiplied by both coverages. The adsorbate's atoms vibrate harmonically on a rigid slab, with imaginary modes and those under 50 cm⁻¹ raised to that, which understates the entropy of what is loosely bound.", "°C": [200, 300, 400], "forward": {"rev-vdW-DF2_zero_point_change_to_the_top_eV": -0.08, "rev-vdW-DF2_prefactor_over_the_top_at_300_°C_per_s": "8.9e+12", "log10_rate_constant_per_s": {"rev-vdW-DF2": [10.6, 11.1, 11.4], "r²SCAN+rVV10": [10.5, 11.0, 11.3], "optB88-vdW": [10.5, 11.0, 11.3], "RPBE": [9.9, 10.4, 10.9], "range": [0.7, 0.7, 0.5], "range_without_RPBE": [0.1, 0.1, 0.1]}}, "backward": {"rev-vdW-DF2_zero_point_change_to_the_top_eV": 0.01, "rev-vdW-DF2_prefactor_over_the_top_at_300_°C_per_s": "1.8e+12", "log10_rate_constant_per_s": {"rev-vdW-DF2": [-5.3, -2.2, -0.1], "r²SCAN+rVV10": [-7.2, -3.8, -1.4], "optB88-vdW": [-5.7, -2.6, -0.4], "RPBE": [-6.2, -3.0, -0.7], "range": [1.9, 1.6, 1.3], "range_without_RPBE": [1.9, 1.6, 1.3]}}}, "in_rev-vdW-DF2": {"apart": {"CHOH*": "C to 2 Si; O to 1 Ni", "CH*": "C to 1 Ni and 2 Si", "OH*": "O to 1 Si"}, "along_the_path": {"before": {"eV_against_the_top_on_the_structures_mesh": -0.1, "parting_C1–O3_Å": 1.57, "bonded": "C to 1 Ni and 2 Si; O to 1 Si"}, "top": {"eV_against_the_top_on_the_structures_mesh": 0.0, "parting_C1–O3_Å": 1.9, "bonded": "C to 1 Ni and 2 Si; O to 1 Si"}, "after": {"eV_against_the_top_on_the_structures_mesh": -0.98, "parting_C1–O3_Å": 3.21, "bonded": "C to 1 Ni and 2 Si; O to 1 Si"}}, "at_the_top": {"bonds_to_the_slab_Å": {"C1–Si(s)": [1.93, 2.4], "C1–Ni(s)": [1.95], "O3–Si(s)": [1.75]}, "own_bonds_Å": {"C1–H2": 1.1, "O3–H4": 0.99}, "bader_charge_e": -1.34, "bader_charges_e": {"C1": -0.76, "H2": 0.09, "O3": -1.22, "H4": 0.54}, "work_function_eV": {"clean": 5.01, "with_it": 4.82}, "d_band_centre_of_the_bonded_atoms_when_clean_eV": -1.77, "largest_move_of_a_slab_atom_Å": 0.21, "wavenumbers_cm-1": "307i 194 236 425 516 530 715 832 856 931 3007 3260", "structure_Å": "C1 0.00 0.00 1.05; H2 0.16 0.27 2.10; O3 -0.50 -1.78 1.49; H4 -1.48 -1.92 1.42; Si(s) 0.37 -2.13 0.01; Si(s) -1.52 0.59 0.03; Ni(s) 1.62 -0.27 0.00"}}, "run_times": ["a search for a fragment's poses with the learned potential PET-MAD (84 atoms): 184 s on 16 vCPUs (AMD EPYC).", "a search for a step's saddles with the learned potential PET-MAD (84 atoms): 912 s on 16 vCPUs (AMD EPYC).", "rev-vdW-DF2 search for a saddle and its ends in our DFT code, with the learned potential PET-MAD choosing the steps (84 atoms): 653 s on 16 vCPUs (AMD EPYC).", "rev-vdW-DF2 relaxation of a slab in our DFT code (80 atoms): 40 s on 16 vCPUs (Intel Xeon).", "rev-vdW-DF2 single point on a slab in our DFT code, with a search for lower electronic states, 3 runs (80 to 84 atoms): 25 to 461 s each on 16 vCPUs (AMD EPYC, Intel Xeon).", "r²SCAN+rVV10 single point on a slab in our DFT code, with a search for lower electronic states, 2 runs (80 to 84 atoms): 191 to 243 s each on 16 vCPUs (Intel Xeon).", "optB88-vdW single point on a slab in our DFT code, with a search for lower electronic states, 2 runs (80 to 84 atoms): 48 to 86 s each on 16 vCPUs (Intel Xeon).", "RPBE single point on a slab in our DFT code, with a search for lower electronic states, 2 runs (80 to 84 atoms): 28 to 49 s each on 16 vCPUs (AMD EPYC).", "searches for saddles and their ends with a learned potential, and not DFT (84 atoms): 20 s on one shared H100.", "rev-vdW-DF2 force constants of an adsorbate by finite differences in our DFT code (84 atoms): 798 s on 16 vCPUs (Intel Xeon)."]}